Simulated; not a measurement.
{"formula": "BaAu", "space_group": "Pm-3m", "property": "relaxed structure and formation energy", "method": {"name": "r²SCAN", "program": "our DFT code", "known_error": "On alloys and other crystals with few anions or none in our tests, it missed measured formation enthalpies by 0.05 eV per atom and volumes by 1.5% on average. Its competing phases and elements may have used any of our builds. Put on one zero, their energies agreed within 0.13 meV per atom in nine of ten, but about one magnetic run in fifty ended in another state."}, "notes": ["A learned potential took the relaxation's first steps, and DFT finished it. No distortion of lower symmetry was looked for, except any that an order of spins or orbitals brings, so the crystal may be unstable against one.", "The values with spin–orbit coupling rest on a further run, with no atom moved. All the others leave it out. In our tests on six compounds, our DFT code and VASP differed by 0.01 eV per atom on average in the coupling's effect on the formation energy.", "The hull is built from a list of measured and predicted phases of these elements, in the same method. Most of those were relaxed by a learned potential and then loosely by DFT, which in a few left the potential's cell as it was.", "In our tests the cohesive energies of 22 transition metals missed by 0.4 eV per atom on average, and a compound carries its elements' errors in proportion.", "The states at the Fermi level are averaged over about 0.1 eV.", "The formation energy is relative to bcc Ba and fcc Au."], "values": {"formation_energy_eV_per_atom": -0.762, "energy_above_hull_meV_per_atom": 27, "cohesive_energy_eV_per_atom": 3.49, "band_gap_eV": 0.0, "states_at_fermi_level_per_eV_per_atom": 0.81, "unenhanced_sommerfeld_coefficient_mJ_per_K2_per_mol_of_atoms": 1.91, "density_g_per_cm3": 8.75, "volume_Å3_per_atom": 31.73, "magnetic_order": "none", "formation_energy_with_spin_orbit_eV_per_atom": -0.749, "band_gap_with_spin_orbit_eV": 0.0, "states_at_fermi_level_with_spin_orbit_per_eV_per_atom": 0.78, "dimensions_of_bonding": 3, "is_polar": false, "nearest_neighbours_Å": {"Ba–Au": 3.45}, "neighbours": {"Ba": "8 Au at 3.45 Å and 6 Ba at 3.99 Å", "Au": "8 Ba at 3.45 Å [cube]"}, "shortest_distances_of_other_pairs_Å": {"Au–Au": 3.99}, "lowest_mixture_of_other_formulas": [{"formula": "Ba5Au6", "space_group": "Cmmm", "share_of_atoms": 0.55, "formation_energy_eV_per_atom": -0.793, "structure_is_from": "Alexandria"}, {"formula": "Ba5Au4", "space_group": "P2_1/c", "share_of_atoms": 0.45, "formation_energy_eV_per_atom": -0.713, "structure_is_by_analogy": true}], "energy_above_that_mixture_meV_per_atom": -5}, "measured": ["Measured on BaAu (Pnma): volume 32.83 Å³/atom (diffraction)."], "structure": {"cell": {"a": 3.989}, "sites": [["Ba", "1a", 0, 0, 0], ["Au", "1b", 0.5, 0.5, 0.5]], "relaxed_in": "r²SCAN", "before_relaxation": {"source": "a calculated one from the Alexandria database", "space_group": "Pm-3m", "cell": {"a": 4.042}, "sites": [["Ba", "1a", 0, 0, 0], ["Au", "1b", 0.5, 0.5, 0.5]]}}, "notes_on_the_results": {"notes": ["The crystal lies 27 meV per atom above another structure of this formula, a measured one (COD 1510584) in space group Pnma. That structure has a formation energy of −0.789 eV per atom and 33.6 Å³ per atom, and is listed with 8 atoms in its primitive cell. On its own mesh of k-points, that structure's gap is zero in r²SCAN.", "The relaxed crystal is itself among the listed phases, one built by analogy with a form of MgAu.", "No lower state came from starting with parallel or opposed spins."]}, "run_times": {"relaxation_and_ground_state": ["The learned potential PET-MAD, first guess at the structure, which DFT may not use (2 atoms): 9 s on 4 vCPUs (AMD EPYC).", "Our DFT code, r²SCAN single point, 8 runs: from 5 s (2 atoms, 128 k-points, spin-polarised) to 18 s (4 atoms, 432 k-points, spin-polarised, light settings) on 4 vCPUs (Intel Xeon), summing to 70 s.", "Our DFT code, r²SCAN relaxation, 2 runs (2 atoms, 4 steps): 9 s (1,458 k-points) and 13 s (3,456 k-points) on 4 vCPUs (Intel Xeon).", "Our DFT code, r²SCAN single point with band energies (2 atoms, 686 k-points, bands at 140 k-points): 9 s on 4 vCPUs (Intel Xeon).", "Our DFT code, r²SCAN single point with density of states (2 atoms, 2,000 k-points): 9 s on 4 vCPUs (Intel Xeon).", "Our DFT code, r²SCAN+SOC single point with density of states (2 atoms, 2,000 k-points): 22 s on 4 vCPUs (Intel Xeon).", "Together these used 9.4 vCPU-minutes."]}}